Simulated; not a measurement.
{"formula": "PbVO2(SeO3)F", "space_group": "Pbca", "property": "relaxed structure and ground state", "method": {"name": "PBE", "program": "VASP 6.6.1", "in_general": "The crystal is relaxed with density functional theory in VASP, a plane-wave PAW code, using PBE, a GGA functional, with spin. DFT starts from a learned potential's guess (PET-MAD or PET-OMat) where that lies near the starting structure, and from the starting structure too where the guess goes far. A few collinear magnetic orders are tried wherever a moment survives, and the relaxation keeps the starting symmetry unless such an order lowers it. All this is at 0 K, for perfectly ordered crystals, without zero-point energy, spin–orbit coupling, a Hubbard U or long-range dispersion forces. VASP gives the energies, forces and stresses, and our own optimiser moves the atoms and the cell, with the stress corrected for the finite cutoff.", "caveats": ["Spin–orbit coupling, which is left out, may narrow this gap. In our tests on 186 insulators with lead, pooled over methods from PBE and r²SCAN to hybrids and G₀W₀, it took 0.3 eV off the gap in the median, and up to 1.4."]}, "structure": {"cell": {"a": 8.333, "b": 13.223, "c": 10.03}, "sites": [["Pb", "8c", 0.1492, 0.1709, 0.2406], ["V", "8c", 0.0844, 0.5964, 0.9507], ["Se", "8c", 0.1806, 0.5903, 0.5544], ["O", "8c", 0.0496, 0.0146, 0.374], ["O", "8c", 0.1357, 0.6098, 0.3916], ["O", "8c", 0.1322, 0.1525, 0.5682], ["O", "8c", 0.182, 0.6658, 0.8439], ["O", "8c", 0.2348, 0.0391, 0.0585], ["F", "8c", 0.0973, 0.6983, 0.1043]], "relaxed_in": "PBE", "starting_structure": "a measured one from the Crystallography Open Database", "before_relaxation": {"space_group": "Pbca", "cell": {"a": 8.147, "b": 13.026, "c": 9.812}, "sites": [["Pb", "8c", 0.142, 0.1733, 0.2343], ["V", "8c", 0.0827, 0.5972, 0.9502], ["Se", "8c", 0.1724, 0.5891, 0.55], ["O", "8c", 0.0449, 0.0155, 0.3717], ["O", "8c", 0.1336, 0.6076, 0.3845], ["O", "8c", 0.1411, 0.152, 0.5681], ["O", "8c", 0.1766, 0.6664, 0.8364], ["O", "8c", 0.2279, 0.04, 0.054], ["F", "8c", 0.0977, 0.7014, 0.0997]]}}, "values": {"volume_Å3_per_atom": 15.35, "density_g_per_cm3": 5.24, "formation_energy_eV_per_atom": -1.71, "band_gap_eV": 2.84, "least_direct_gap_eV": 2.84, "magnetic_order": "none"}, "measured": ["Measured at an unlisted temperature: a = 8.147 Å, b = 13.026 Å and c = 9.812 Å (Cao et al., Inorganic Chemistry, 2014; COD 4340647). The relaxed volume is 6.1% larger. In the measured cell, the relaxed fractional coordinates put every atom within 0.10 Å of its measured place."], "notes_on_the_results": {"notes": ["Relaxed PbVO₂(SeO₃)F: space group Pbca, 72 atoms in the primitive cell, 15.35 Å³ per atom, 5.24 g/cm³", "Neighbours: Pb has 6 O at 2.48 to 2.91 Å and 2 F at 2.54 and 2.60 Å [1 more O at 3.30 Å]. V has 5 O (2 at 1.63 to 1.68, 2 at 1.96 to 2.00 and 1 at 2.35 Å, the nearest two 106° apart) and 1 F at 2.05 Å [VO₅F octahedron, uneven bonds, angles 76 to 106°]. Se has 3 O (1 at 1.69 and 2 at 1.77 Å) [SeO₃ trigonal pyramid]. O1 has 2 V at 1.68 and 2.35 Å (98° apart) and 1 Pb at 2.60 Å. O2 has 1 Se at 1.69 Å and 2 Pb at 2.48 and 2.84 Å. O3 and O5 have 1 Se at 1.77 Å, 1 V at 1.96 to 2.00 Å (Se–O–V 123 to 129°) and 1 Pb at 2.62 to 2.91 Å. O4 has 1 V at 1.63 Å and 1 Pb at 2.78 Å (V–O–Pb 159°). F has 1 V at 2.05 Å and 2 Pb at 2.54 and 2.60 Å. The shortest V–V distance is 3.07 Å and Pb–V 3.79 Å.", "Formation energy: −1.710 eV per atom, from fcc Pb (space group Fm-3m), bcc V (space group Im-3m), trigonal Se (space group P3_121), O₂ molecules and F₂ molecules.", "Magnetism: no moments survive from a start with parallel spins.", "Band gap (PBE): 2.84 eV, direct, at Γ. Spin–orbit coupling, which is left out, may narrow this gap. In our tests on 186 insulators with lead, pooled over methods from PBE and r²SCAN to hybrids and G₀W₀, it took 0.3 eV off the gap in the median, and up to 1.4."]}, "run_times": {"this_calculation": ["The learned potential PET-OMat, first guess at the structure, which DFT may not use (72 atoms): 13 s on 4 vCPUs (Intel Xeon).", "VASP, PBE single point (72 atoms, 8 k-points, spin-polarised, light settings): 20 min on 32 vCPUs (Intel Xeon).", "The learned potential PET-OMat, finite-difference Hessian to precondition DFT's relaxation, 2 runs (72 atoms): 20 to 22 s each on 4 vCPUs.", "VASP, PBE relaxation, 2 runs (72 atoms): 54 min (8 k-points, 5 steps) and 81 min (24 k-points, 4 steps) on 32 vCPUs (AMD EPYC).", "VASP, PBE single point with band energies (72 atoms, 12 k-points, bands at 32 k-points): 81 min on 32 vCPUs (AMD EPYC).", "Together these used 126 vCPU-hours."]}}